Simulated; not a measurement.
{"material": "amorphous Sc₀.₆Al₀.₄O₁.₅ on AlGaAs₂", "family": "amorphous insulators on silicon, germanium and other cubic channels", "design": {"channel": "AlGaAs2", "host": "Sc", "guest": "Al", "share": 0.4, "nitrogen": 0}, "what": "one cell of amorphous Sc₀.₆Al₀.₄O₁.₅", "formula": "Al18Sc28O69", "method": "Quenched from the melt with the learned potential PET-MAD, which also gave the vibrations, and relaxed with its cell in r²SCAN (our DFT code). The gap with vibrations is from one snapshot, so its difference from the gap at rest is noisy. A gap is at Γ. It passes over one filled level for every 20 anions, and up to as many empty ones that are spread over fewer than ten atoms. Our DFT code is version 0.2.0, and VASP is version 6.6.1, in our patched build r10. PET-MAD gives forces in two ways, as the gradient of its energy and by a quicker direct prediction, which needn't agree with it. This cell was quenched with the gradient, and the glasses in the method's own check against measurements with the direct forces. The optical permittivity is from r²SCAN in VASP.", "check_against_measurements": {"summary": "This method failed its check, against internal photoemission from one group on 12 channels and photoemission from seven groups on silicon. Between channels, a change in the insulator's conduction edge over the channel's valence edge was 0.68 eV off (root mean square), where 0.5 was allowed and predicting no change gives 0.70. A change of insulator was 0.69 eV off for electrons, against 0.64, and 0.87 for holes, against 0.92. Without silica, both were about twice as far off as predicting no change. Against internal photoemission, the conduction edges of insulators other than silica lay 0.5 eV too low on silicon, on average, and 0.5 eV too high on germanium. Barriers for holes were 0.7 eV too high on average, and Al₂O₃'s and HfO₂'s on silicon 0.9 to 2.3 eV too high. Nine of the alloy channels weren't compared, SiGe among them. The channel's gap, which the barrier for electrons subtracts, is unchecked, as are the density, the permittivity and the bonds.", "properties": {}}, "caveats": ["By our own rule, a cell is partly crystallised if its cations' strongest Bragg peak is over half a perfect crystal's. Glassy ones have 0.15 to 0.4 of it, and some lie between.", "The hybrid's gaps of these glasses can miss those of real films by about 2 eV either way. Silica's is 9.9 eV against a measured 8.9 (Afanas'ev and Stesmans, 2000)."], "quench_ps": 14.1, "partly_crystallised": false, "density_g_cm3": 3.54, "optical_permittivity_zz": 3.699, "gap_ev": {"r2scan": 4.455, "hse06": 5.714, "dielectric_dependent_pbe0": 6.682, "dielectric_dependent_pbe0_with_vibrations": 6.502}, "cations": {"Al": {"anions_around": 4.667, "median_bond_angstrom": 1.823}, "Sc": {"anions_around": 6.286, "median_bond_angstrom": 2.15}}, "largest_force_left_ev_angstrom": 0.021, "structure_from_learned_potential": {"lattice_angstrom": [[11.027, 0.0, 0.0], [0.0, 11.027, 0.0], [0.0, 0.0, 11.027]], "sites_fractional": [["O", 0.7193, 0.7606, 0.9969], ["O", 0.9286, 0.8202, 0.7808], ["O", 0.698, 0.0136, 0.729], ["O", 0.7255, 0.3802, 0.9442], ["Sc", 0.2745, 0.983, 0.6996], ["Sc", 0.8078, 0.0995, 0.6066], ["Al", 0.5628, 0.0409, 0.8347], ["Sc", 0.5011, 0.7569, 0.7243], ["O", 0.6848, 0.2372, 0.3187], ["Sc", 0.0465, 0.2012, 0.7951], ["O", 0.1461, 0.6685, 0.9319], ["Sc", 0.2666, 0.7959, 0.4542], ["Sc", 0.4089, 0.4988, 0.5568], ["O", 0.5615, 0.8714, 0.8425], ["Al", 0.6328, 0.0878, 0.3522], ["Sc", 0.5226, 0.3668, 0.8986], ["Al", 0.2218, 0.6786, 0.7924], ["O", 0.8199, 0.505, 0.7269], ["O", 0.9994, 0.4717, 0.5362], ["Al", 0.2694, 0.3875, 0.7559], ["O", 0.7325, 0.5331, 0.5067], ["Al", 0.8025, 0.8667, 0.369], ["O", 0.1799, 0.1739, 0.4236], ["Al", 0.646, 0.1266, 0.0987], ["O", 0.1685, 0.2656, 0.1031], ["O", 0.9088, 0.6332, 0.3553], ["Al", 0.2697, 0.5176, 0.3353], ["Sc", 0.0755, 0.8854, 0.8871], ["O", 0.0243, 0.1039, 0.247], ["O", 0.0454, 0.3769, 0.8876], ["O", 0.3244, 0.3773, 0.2623], ["O", 0.5973, 0.0222, 0.2127], ["O", 0.3731, 0.6266, 0.4072], ["Al", 0.0429, 0.5393, 0.9129], ["O", 0.1857, 0.8126, 0.2762], ["O", 0.9249, 0.8881, 0.0042], ["O", 0.3289, 0.3888, 0.9073], ["O", 0.4024, 0.3596, 0.6768], ["O", 0.9554, 0.999, 0.5924], ["Sc", 0.1775, 0.6857, 0.114], ["Sc", 0.9769, 0.5009, 0.223], ["Sc", 0.7588, 0.3361, 0.7674], ["O", 0.057, 0.5939, 0.7427], ["Sc", 0.9339, 0.0454, 0.0947], ["O", 0.5655, 0.7054, 0.2304], ["O", 0.2665, 0.55, 0.6982], ["O", 0.5561, 0.2062, 0.8061], ["O", 0.0616, 0.34, 0.3072], ["Sc", 0.4904, 0.3045, 0.2869], ["O", 0.9962, 0.1556, 0.9722], ["Sc", 0.3332, 0.0645, 0.4324], ["Al", 0.3759, 0.8701, 0.9357], ["Sc", 0.0871, 0.3167, 0.4957], ["O", 0.693, 0.7625, 0.4215], ["O", 0.7028, 0.6973, 0.7633], ["O", 0.7982, 0.1481, 0.1425], ["O", 0.9642, 0.8641, 0.3932], ["O", 0.8177, 0.4224, 0.3151], ["Sc", 0.7225, 0.3917, 0.1278], ["Al", 0.4984, 0.5798, 0.1556], ["O", 0.0003, 0.7094, 0.1594], ["Sc", 0.501, 0.2277, 0.6129], ["O", 0.7906, 0.5768, 0.1301], ["Sc", 0.7515, 0.8729, 0.8456], ["O", 0.2901, 0.0962, 0.2427], ["O", 0.3896, 0.0048, 0.8449], ["O", 0.4059, 0.8267, 0.5855], ["O", 0.8823, 0.211, 0.7342], ["Sc", 0.5145, 0.7547, 0.428], ["O", 0.3999, 0.8937, 0.3568], ["O", 0.1882, 0.9502, 0.5131], ["O", 0.891, 0.6992, 0.5973], ["Sc", 0.6961, 0.364, 0.4502], ["Al", 0.8873, 0.5751, 0.5024], ["O", 0.1281, 0.0368, 0.7959], ["O", 0.9309, 0.2023, 0.4651], ["Al", 0.164, 0.2071, 0.2563], ["O", 0.512, 0.3762, 0.4658], ["O", 0.1707, 0.8179, 0.7309], ["O", 0.6011, 0.4707, 0.7695], ["O", 0.747, 0.0086, 0.4276], ["Sc", 0.8906, 0.2461, 0.2867], ["Al", 0.0426, 0.7309, 0.3251], ["Sc", 0.7105, 0.5771, 0.9235], ["Al", 0.6771, 0.5697, 0.6601], ["Al", 0.8983, 0.6546, 0.7548], ["Al", 0.0293, 0.3028, 0.0296], ["O", 0.4427, 0.8644, 0.0793], ["O", 0.3664, 0.7336, 0.8446], ["O", 0.9114, 0.3534, 0.1217], ["Sc", 0.0177, 0.8323, 0.6096], ["Al", 0.863, 0.7452, 0.0805], ["O", 0.1354, 0.5879, 0.2882], ["O", 0.4971, 0.1465, 0.4134], ["Sc", 0.6177, 0.8585, 0.1191], ["O", 0.5624, 0.2657, 0.1012], ["O", 0.154, 0.3044, 0.6824], ["O", 0.538, 0.6282, 0.5919], ["O", 0.6912, 0.2584, 0.5966], ["O", 0.3705, 0.104, 0.6083], ["Al", 0.1281, 0.5544, 0.5912], ["Sc", 0.2667, 0.4136, 0.0784], ["O", 0.7898, 0.8332, 0.2104], ["O", 0.2299, 0.4599, 0.4865], ["O", 0.6491, 0.0265, 0.9767], ["Sc", 0.0367, 0.0422, 0.4348], ["O", 0.223, 0.874, 0.0179], ["O", 0.1029, 0.4997, 0.0696], ["Sc", 0.3085, 0.9268, 0.1902], ["Sc", 0.7238, 0.6127, 0.2993], ["O", 0.12, 0.697, 0.5069], ["O", 0.5833, 0.4703, 0.2493], ["O", 0.5521, 0.5288, 0.0139], ["O", 0.3371, 0.5813, 0.1503], ["O", 0.9007, 0.6188, 0.9224]]}, "structure_after_r2scan": {"lattice_angstrom": [[11.036, 0.0, -0.1], [0.0, 10.993, 0.105], [-0.1, 0.105, 11.015]], "sites_fractional": [["O", 0.7173, 0.7634, 0.9978], ["O", 0.9328, 0.8139, 0.777], ["O", 0.7166, 0.0244, 0.7417], ["O", 0.7249, 0.3796, 0.9462], ["Sc", 0.2738, 0.9838, 0.7011], ["Sc", 0.8159, 0.1027, 0.6093], ["Al", 0.5666, 0.0364, 0.8349], ["Sc", 0.4955, 0.7498, 0.7268], ["O", 0.6814, 0.2387, 0.3192], ["Sc", 0.0525, 0.2043, 0.8012], ["O", 0.1418, 0.6715, 0.9313], ["Sc", 0.2689, 0.7946, 0.4561], ["Sc", 0.412, 0.4992, 0.5546], ["O", 0.5761, 0.8719, 0.8164], ["Al", 0.6313, 0.0883, 0.3546], ["Sc", 0.5232, 0.3661, 0.8969], ["Al", 0.218, 0.6781, 0.7922], ["O", 0.8255, 0.4964, 0.7085], ["O", 0.0031, 0.4717, 0.5317], ["Al", 0.2745, 0.3913, 0.7564], ["O", 0.7289, 0.5349, 0.499], ["Al", 0.8045, 0.8724, 0.3659], ["O", 0.1793, 0.1733, 0.4244], ["Al", 0.635, 0.127, 0.0993], ["O", 0.1645, 0.2656, 0.1047], ["O", 0.9082, 0.6326, 0.3541], ["Al", 0.2715, 0.5191, 0.3325], ["Sc", 0.0721, 0.8858, 0.8859], ["O", 0.0173, 0.1041, 0.2465], ["O", 0.0457, 0.3749, 0.8933], ["O", 0.3221, 0.3765, 0.2641], ["O", 0.59, 0.024, 0.2166], ["O", 0.3751, 0.6278, 0.4054], ["Al", 0.0434, 0.5374, 0.9145], ["O", 0.1864, 0.8132, 0.2776], ["O", 0.919, 0.8902, 0.995], ["O", 0.3296, 0.3909, 0.9091], ["O", 0.4068, 0.3617, 0.6809], ["O", 0.9611, 0.9978, 0.5935], ["Sc", 0.1739, 0.6873, 0.1148], ["Sc", 0.9753, 0.5018, 0.2229], ["Sc", 0.7636, 0.3353, 0.769], ["O", 0.0612, 0.5918, 0.7403], ["Sc", 0.9172, 0.041, 0.0987], ["O", 0.568, 0.704, 0.2262], ["O", 0.2716, 0.5543, 0.6967], ["O", 0.5549, 0.2021, 0.8075], ["O", 0.0603, 0.3393, 0.3079], ["Sc", 0.4885, 0.305, 0.2889], ["O", 0.989, 0.1501, 0.9765], ["Sc", 0.3335, 0.0638, 0.4339], ["Al", 0.3612, 0.8679, 0.9414], ["Sc", 0.0885, 0.3158, 0.4966], ["O", 0.6951, 0.7661, 0.4109], ["O", 0.715, 0.6888, 0.7648], ["O", 0.7877, 0.157, 0.1384], ["O", 0.9655, 0.8637, 0.3943], ["O", 0.8171, 0.4209, 0.315], ["Sc", 0.7198, 0.3838, 0.1285], ["Al", 0.4975, 0.5799, 0.1525], ["O", 0.9982, 0.7166, 0.1601], ["Sc", 0.5025, 0.2277, 0.6164], ["O", 0.7915, 0.5818, 0.1314], ["Sc", 0.7613, 0.868, 0.8393], ["O", 0.2851, 0.095, 0.2453], ["O", 0.3928, 0.9957, 0.8466], ["O", 0.4036, 0.8232, 0.5868], ["O", 0.8932, 0.2181, 0.7298], ["Sc", 0.5173, 0.7552, 0.4272], ["O", 0.402, 0.8936, 0.3588], ["O", 0.1912, 0.9496, 0.5122], ["O", 0.8898, 0.6973, 0.5933], ["Sc", 0.6973, 0.362, 0.4519], ["Al", 0.8861, 0.572, 0.5024], ["O", 0.1322, 0.039, 0.8003], ["O", 0.9321, 0.2029, 0.4664], ["Al", 0.1601, 0.2062, 0.2574], ["O", 0.5129, 0.3758, 0.4672], ["O", 0.1706, 0.8203, 0.7301], ["O", 0.606, 0.4697, 0.7678], ["O", 0.7503, 0.0116, 0.4284], ["Sc", 0.8893, 0.246, 0.2888], ["Al", 0.0438, 0.7299, 0.3281], ["Sc", 0.7117, 0.5799, 0.9313], ["Al", 0.6803, 0.5679, 0.6575], ["Al", 0.8966, 0.6478, 0.7509], ["Al", 0.0229, 0.2962, 0.0324], ["O", 0.4392, 0.8631, 0.0794], ["O", 0.3624, 0.7342, 0.8504], ["O", 0.9103, 0.3547, 0.1222], ["Sc", 0.0178, 0.8277, 0.6069], ["Al", 0.8593, 0.756, 0.0862], ["O", 0.1345, 0.5884, 0.288], ["O", 0.4975, 0.1459, 0.4162], ["Sc", 0.6149, 0.8634, 0.1178], ["O", 0.5547, 0.2677, 0.0988], ["O", 0.1577, 0.3089, 0.6856], ["O", 0.5415, 0.6306, 0.5903], ["O", 0.6927, 0.257, 0.6002], ["O", 0.3719, 0.104, 0.6099], ["Al", 0.1313, 0.5524, 0.5891], ["Sc", 0.2638, 0.4136, 0.0785], ["O", 0.7966, 0.861, 0.2028], ["O", 0.2332, 0.4604, 0.4859], ["O", 0.6369, 0.0204, 0.9845], ["Sc", 0.038, 0.0412, 0.4357], ["O", 0.2165, 0.8737, 0.0212], ["O", 0.1028, 0.5042, 0.0724], ["Sc", 0.3085, 0.9269, 0.1935], ["Sc", 0.7219, 0.6066, 0.2999], ["O", 0.1201, 0.6962, 0.5038], ["O", 0.5824, 0.4681, 0.2477], ["O", 0.5503, 0.5292, 0.0122], ["O", 0.336, 0.5811, 0.1523], ["O", 0.8989, 0.6071, 0.915]]}, "run_times": ["r²SCAN and HSE06 on the channel's crystal in our DFT code (8 atoms): 41 s on 16 vCPUs (AMD EPYC).", "melt and quench of the insulator on the channel with PET-MAD, 10 runs (245 atoms): 1,006 to 1,972 s each on 16 vCPUs (AMD EPYC).", "r²SCAN relaxation of the stack in our DFT code, 10 runs (245 atoms): 187 to 433 s each on 16 vCPUs (Intel Xeon).", "melt, quench and vibrations of the glass with PET-MAD, on its energy's gradient, 6 runs (115 atoms): 2,485 to 3,586 s each on 4 vCPUs (AMD EPYC, Intel Xeon).", "r²SCAN relaxation of the glass in our DFT code, 6 runs (115 atoms): 96 to 172 s each on 16 vCPUs (AMD EPYC, Intel Xeon).", "levels of the glass in our DFT code, once with HSE06 and twice with dielectric-dependent PBE0, 6 runs (115 atoms): 283 to 730 s each on 16 vCPUs (AMD EPYC, Intel Xeon)."]}